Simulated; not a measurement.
{"formula": "Ba2TaN3", "space_group": "Cmcm", "property": "band gap", "method": {"name": "HSE06, without phonons or spin–orbit coupling, but for the values that name the coupling", "program": "dft", "known_error": "In our tests on 150 semiconductors to which it gave 1 to 4 eV, HSE06 missed the measured gap by 0.3 eV on average, and was up to about 1 eV too narrow in ionic ones."}, "notes": ["HSE06's band edges were sought on its k-mesh, at points where the ground state's bands lie at or near their edges, and where its own levels pointed to a narrower gap. So a place that symmetry doesn't fix is usually taken from those bands, and is only rough.", "The change that spin–orbit coupling makes to the gap is from HSE06 made self-consistent with it.", "Coordinates of k are in the reciprocal axes of the conventional cell.", "The remaining notes are on the crystal's structure and ground state.", "One of its competing phases is an azide, and r²SCAN makes azides too stable beside N₂. So an azide can seem stable though the real one would release energy by giving off N₂."], "structure": {"cell": {"a": 12.112, "b": 6.783, "c": 6.166}, "sites": [["Ba", "8g", 0.154, 0.2842, 0.25], ["Ta", "4c", 0, 0.8219, 0.25], ["N", "4a", 0, 0, 0], ["N", "8g", 0.1348, 0.672, 0.25]], "relaxed_in": "r²SCAN", "starting_structure": "a guess, made by putting other elements into another crystal's structure, and relaxing or resizing it with learned potentials"}, "values": {"band_gap_eV": 2.39, "gap_type": "indirect", "valence_top_at": "near k = (0, 0.22, 0.08)", "conduction_bottom_at": "Γ", "least_direct_gap_eV": 2.44, "least_direct_gap_at": "Γ", "band_gap_with_spin_orbit_eV": 2.39, "least_direct_gap_with_spin_orbit_eV": 2.45}, "ground_state": {"method": "r²SCAN", "program": "dft", "energy_above_hull_meV_per_atom": 35, "band_gap_eV": 1.73, "band_gap_with_spin_orbit_eV": 1.73, "magnetic_order": "none"}, "notes_on_the_results": {"notes": ["At their nearest, the two edges' k-points lie 0.22 Å⁻¹ apart.", "The remaining notes are on the crystal's structure and ground state.", "The crystal lies 35 meV per atom above another structure of this formula, one from the Materials Project in space group C2/c."]}, "run_times": {"this_property": ["HSE06 single point with band energies, 2 runs (12 atoms): 10 s (3×3×3 k-mesh, bands at 1 k-point) and 15 s (36 k-points, bands at 4 k-points) on 16 vCPUs (AMD EPYC).", "HSE06+SOC single point with band energies (12 atoms, 3×3×3 k-mesh, bands at 1 k-point): 49 s on 16 vCPUs (AMD EPYC).", "Together these used 20 vCPU-minutes."]}}